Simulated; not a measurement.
{"formula": "Y5Sc3", "space_group": "P4mm", "property": "a calculation that gave no result", "of": {"calculation": "a calculation of field gradients", "settings": {"element": "Sc", "spin_orbit": false}}, "method": {"name": "a calculation of field gradients, for the crystal as relaxed in r²SCAN", "program": "dft"}, "notes": ["The remaining notes are on the crystal's structure and ground state.", "r²SCAN can give a metal moments that are too large, or that the real one lacks, and can choose the wrong order."], "caution": "The crystal's structure or ground state is in some doubt; see the notes after the results.", "structure": {"cell": {"a": 5.133, "c": 9.168}, "sites": [["Y", "1a", 0, 0, 0.0001], ["Y", "1a", 0, 0, 0.4779], ["Y", "1b", 0.5, 0.5, -0.0026], ["Y", "2c", 0.5, 0, 0.7332], ["Sc", "1b", 0.5, 0.5, 0.483], ["Sc", "2c", 0.5, 0, 0.247]], "relaxed_in": "r²SCAN", "starting_structure": "a calculated one from the Alexandria database"}, "ground_state": {"method": "r²SCAN", "program": "dft", "energy_above_hull_meV_per_atom": 81, "magnetic_order": "antiferromagnetic"}, "notes_on_the_results": {"notes": ["The electrons settled in another state when they were calculated again.", "The remaining notes are on the crystal's structure and ground state.", "Against the structure on which the magnetic orders were first compared, the lowest one's relaxation strains the crystal by up to 1.8% and shifts atoms by up to 0.07 Å."]}, "run_times": {"this_calculation": ["r²SCAN single point with electric field gradients, 4 runs (16 atoms, spin-polarised): from 3.9 min (196 k-points) to 18 min (392 k-points) on 16 vCPUs (AMD EPYC), summing to 33 min."]}}